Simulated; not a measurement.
{"formula": "ScZr2", "space_group": "Cmcm", "property": "optical response and colour of a metal", "method": {"name": "r²SCAN", "program": "dft", "known_error": "In our tests on 21 metals, its reflectance near 633 nm missed the measured one by 4 percentage points in the median, but by 19 to 28 in copper, TiN and AuAl₂, and in an earlier test by 38 in VN."}, "notes": ["The spectrum is that of independent particles, without local fields or spin–orbit coupling. The free electrons' damping isn't calculated, but taken as 0.1 eV. The transitions between bands are smeared by 0.1 eV, and their lifetimes, which would smooth peaks and dips, are left out.", "A reflectance is a flat surface's at normal incidence, and the colour is that of its mirror reflection in daylight. They and ε are means over polarisations. The film is free-standing and has that mean ε, and the sunlight is AM1.5G. The sphere is far smaller than the wavelength, and a value for a range is a mean over photon energy.", "The lowest plasmon is taken as the first energy at which ε₁ rises through zero with an ε₂ under 2, or under 5 if that zero is sharp. The strongest peak of energy loss can lie far higher."], "caution": "The crystal's structure or ground state is in some doubt; see the notes after the results.", "structure": {"cell": {"a": 3.271, "b": 16.955, "c": 5.127}, "sites": [["Sc", "4c", 0, 0.1116, 0.25], ["Zr", "4c", 0, 0.4439, 0.25], ["Zr", "4c", 0, 0.7785, 0.25]], "relaxed_in": "r²SCAN", "starting_structure": "a calculated one from the Open Quantum Materials Database"}, "values": {"unscreened_plasma_energy_of_free_electrons_eV": 3.06, "least_unscreened_plasma_energy_over_polarisations_eV": 2.6, "polarisation_of_plasmon_and_onset": "along a", "lowest_plasmon_eV": 6.92, "interband_onset_eV": null, "reflectance_percent": {"450 nm": 60, "550 nm": 58, "633 nm": 59, "650 nm": 58}, "permittivity_at_633_nm": {"ε1": -0.41, "ε2": 27}, "interband_ε2": {"0.5 eV": 59, "0.75 eV": 53, "1 eV": 35, "1.25 eV": 27, "1.5 eV": 26, "2 eV": 26, "3 eV": 14, "5 eV": 7.4}, "plasmonic_quality_−ε1/ε2_at_633_nm": 0.02, "colour_CIELAB": {"L*": 81, "a*": 1, "b*": 0, "C*": 1}, "sunlight_absorbed_by_an_opaque_piece_percent": 40, "daylight_through_a_10_nm_film_percent": 18, "width_of_hyperbolic_range_eV": 0.0, "absorption_of_a_small_sphere_in_water_um2_per_um3": {"400 to 700 nm": 13, "700 to 1350 nm": 4.8}, "mean_interband_ε2_from_800_to_2500_nm": 38}, "ground_state": {"method": "r²SCAN", "program": "dft", "energy_above_hull_meV_per_atom": 17, "magnetic_order": "none"}, "notes_on_the_results": {"notes": ["The free electrons' plasma energy is 3.06 eV (3.5 along a, 2.6 along b and 3.0 along c). The plasmon is given for light polarised along a, where the crystal conducts best. That polarisation's ε₁ first rises through zero at 0.67 eV, but with an ε₂ of 43 that is too damped to count as a plasmon. The lowest zero that is sharp, or has little loss, is the plasmon at 6.92 eV. By axis, the lowest plasmons are: 6.92 eV (a zero at 0.67 eV is too damped) along a, none under 8 eV (a zero at 0.47 eV is too damped) along b and none under 8 eV (a zero at 1.35 eV is too damped) along c.", "Up to 8 eV, the mean ε₂ of the transitions between bands has a local peak of 4.4 at 7.6 eV. For light polarised along a, the ε₂ of the transitions between bands is already over 1 at 0.3 eV, the lowest energy that is looked at, so no onset is given. A clear window, in which it stays under 1 just above the plasmon, is looked for only where the plasmon lies under 5 eV.", "At 633 nm, by axis, ε is 3.1 + 24i along a, 6.5 + 27i along b and −11 + 29i along c. Depending on the polarisation, it reflects 55% along a, 56% along b and 67% along c, a contrast of 12 points.", "The absorption of a small sphere of it in water has no strong, clear peak between 0.5 and 5 eV, but rises to 72 μm² per μm³ by 5 eV. The sphere's plasmon needs ε₁ near −3.5 and a small ε₂.", "From 6.93 eV to 7.66 eV, ε₁ is negative for one polarisation and positive for another, and that is the widest of several such stretches. But to count as hyperbolic it has to be larger in size than ε₂ in both, and no such range is 0.05 eV wide. Within that stretch it comes nearest at 7.43 eV, where ε is 1.2 + 3.8i along a, 1.1 + 3.6i along b and −1.3 + 3.9i along c.", "The remaining notes are on the crystal's structure and ground state.", "Another structure of this formula, one from OQMD in space group Cmcm too but with its atoms arranged differently, lies 9 meV per atom below the crystal."]}, "run_times": {"this_property": ["r²SCAN single point with independent-particle optics (6 atoms, 450 k-points, 225-point k-mesh for the optics, 107 bands, k·p interpolation between the k-points): 49 s on 4 vCPUs (AMD EPYC)."]}}